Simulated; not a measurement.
{"formula": "AlIr2O6", "space_group": "P321", "property": "Mössbauer parameters", "of": {"nucleus": "193Ir"}, "method": {"name": "r²SCAN", "program": "dft", "known_error": "These runs use the DFT code's usual PAW data, as the ground state did."}, "notes": ["The hyperfine field rests on the calculated magnetic order, leaves out its orbital and dipolar parts, which can be as large, and isn't given as a value. It has hardly been tested at this nucleus, and may be several times off.", "Spin–orbit coupling is left out, which can move the gradients at and beside Ir. In our tests it moved some heavy elements' by next to nothing, and Bi's in Bi₂Se₃ by over half.", "The gradients are those of the magnetic state, whose order, uneven filling of the orbitals or slight distortion can give a site a gradient or an asymmetry that the structure's symmetry forbids.", "The gradient at Ir depends on how its open d shell is filled, which spin–orbit coupling, left out here, can change. In our tests on four salts of Fe with nearly degenerate d orbitals, the splittings were mostly 1.6 to 3 times too large.", "Where the asymmetry is near 1, the signs and Vzz's axis say little.", "A range runs over a site's atoms, which the magnetic state makes differ.", "The remaining notes are on the crystal's structure and ground state.", "Without a U, r²SCAN can turn an insulating oxide or halide with moments into a metal.", "The magnetic orders were compared without spin–orbit coupling, which is strong on Ir, and can change which is lowest.", "r²SCAN can give a metal moments that are too large, or that the real one lacks, and can choose the wrong order."], "caution": "The crystal's structure or ground state is in some doubt; see the notes after the results.", "values": {"sites": {"Ir1": {"isomer_shift_mm_per_s": {"from": -0.88, "to": -0.83}, "quadrupole_splitting_mm_per_s": {"from": 2.39, "to": 3.04}, "Vzz_1e21_V_per_m2": {"from": 14.8, "to": 17.6}, "asymmetry": {"from": 0.55, "to": 0.87}, "contact_hyperfine_field_T": null}, "Ir2": {"isomer_shift_mm_per_s": {"from": -0.7, "to": -0.66}, "quadrupole_splitting_mm_per_s": {"from": -3.56, "to": 2.64}, "Vzz_1e21_V_per_m2": {"from": -20.7, "to": 15.5}, "asymmetry": {"from": 0.8, "to": 0.86}, "contact_hyperfine_field_T": null}}, "mean_isomer_shift_mm_per_s": -0.76}, "structure": {"cell": {"a": 8.5, "c": 4.258}, "sites": [["Al", "1a", 0, 0, 0], ["Al", "2d", "1/3", "2/3", 0.4931], ["Ir", "3e", 0.3459, 0, 0], ["Ir", "3f", 0.6805, 0, 0.5], ["O", "6g", 0.1025, 0.215, 0.2307], ["O", "6g", 0.1193, 0.5738, 0.2557], ["O", "6g", 0.2158, 0.4519, 0.7286]], "relaxed_in": "r²SCAN", "starting_structure": "a calculated one from the Alexandria database"}, "ground_state": {"method": "r²SCAN", "program": "dft", "energy_above_hull_meV_per_atom": 56, "magnetic_order": "antiferromagnetic", "kind_of_order_is_decided_in_this_method": false}, "notes_on_the_results": {"notes": ["The parameters are for atoms at rest. Velocities are for the γ ray of 73 keV. The splitting has the sign of eQVzz, for the ground level's tabulated quadrupole moment Q of +751 mb (Stone, IAEA, INDC(NDS)-0833, 2021). A site's number counts its element's sites in the structure's order.", "At Ir1 the calculation gives a contact hyperfine field of size 27.0 to 33.9 T.", "At Ir2 the calculation gives a contact hyperfine field of size 11.1 to 30.2 T.", "By Löwdin's projections in the DFT code, Ir1's d orbitals hold 6.91 electrons, and dxy + dx²−y² − (dxz + dyz)/2 − dz² is +0.20, with z along the axis of Vzz; Ir2's d orbitals hold 6.93 electrons, and dxy + dx²−y² − (dxz + dyz)/2 − dz² is −0.24, with z along the axis of Vzz. These counts move charge from anions to cations, so they compare only between sites with like neighbours, and to about 0.03 electron. A positive imbalance makes Vzz more positive, but uneven p orbitals, which aren't counted, often outweigh it.", "The isomer shift is against Ir metal, from the density at the nucleus by a straight line that is fitted to the measured shifts of 7 sites. So few sites make the known error itself unsure, and five of them are complex ions, which we calculated in salts of our own choice.", "The remaining notes are on the crystal's structure and ground state.", "The magnetic order is undecided, since the lowest states are too close to rank with confidence.", "In its magnetic order, a distortion strains the crystal by up to 0.3% and shifts atoms by up to 0.02 Å, which is averaged out in the structure that is given."]}, "run_times": {"this_property": ["r²SCAN single point with electric field gradients (54 atoms, 192 k-points, spin-polarised): 2.9 min on 16 vCPUs (Intel Xeon).", "r²SCAN single point with electric field gradients on a coarser k-mesh as a check (54 atoms, 112 k-points, spin-polarised): 4.9 min on 16 vCPUs (Intel Xeon).", "r²SCAN single point (54 atoms, 180 k-points, spin-polarised): 6.3 min on 16 vCPUs (AMD EPYC).", "Together these used 3.8 vCPU-hours."]}}